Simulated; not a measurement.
{"formula": "KAs4O6Cl", "space_group": "P6/mmm", "property": "band gap", "method": {"name": "HSE06, without phonons or spin–orbit coupling, but for the values that name the coupling", "program": "dft"}, "structure": {"cell": {"a": 5.237, "c": 8.738}, "sites": [["K", "1a", 0, 0, 0], ["As", "4h", "1/3", "2/3", 0.2933], ["O", "6i", 0.5, 0, 0.1814], ["Cl", "1b", 0, 0, 0.5]], "relaxed_in": "r²SCAN+rVV10", "starting_structure": "a measured one from the Crystallography Open Database"}, "values": {"band_gap_eV": 4.67, "gap_type": "indirect", "valence_top_at": "Γ", "conduction_bottom_at": "K", "least_direct_gap_eV": 4.84, "least_direct_gap_at": "Γ", "band_gap_with_spin_orbit_eV": 4.67}, "ground_state": {"method": "r²SCAN+rVV10", "program": "dft", "energy_above_hull_meV_per_atom": 0, "band_gap_eV": 3.92, "magnetic_order": "none"}, "notes_on_the_results": {"notes": ["Spin–orbit coupling doesn't change the gap in r²SCAN on this structure, and so is taken not to change HSE06's."], "on_the_method": {"known_error": "In our tests on crystals other than halides to which it gave 4 to 6 eV, HSE06 missed 14 measured band gaps by 0.4 eV on average, nearly always too narrow, and 28 edges of absorption by as much, either way."}}, "run_times": {"this_property": ["HSE06 single point with band energies (12 atoms, 48 k-points, bands at 5 k-points): 13 s on 16 vCPUs (AMD EPYC).", "r²SCAN single point, 2 runs (12 atoms): 7 s (75 k-points) and 8 s (245 k-points) on 4 vCPUs (AMD EPYC).", "r²SCAN single point with band energies, 2 runs (12 atoms, 75 k-points): 8 s (bands at 27 k-points) and 13 s (bands at 49 k-points) on 4 vCPUs (AMD EPYC).", "r²SCAN+SOC single point with band energies (12 atoms, 75 k-points, with a search for the band edges over many further k-points): 9 s on 16 vCPUs (AMD EPYC).", "Together these used 8.3 vCPU-minutes.", "Of these, the runs added for a study of the band edges with spin–orbit coupling (methods run: r²SCAN, r²SCAN+SOC) used 4.8 vCPU-minutes.", "A calculation may also rest on runs that weren't added for it."]}}